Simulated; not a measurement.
{"formula": "MnRh2Se4", "space_group": "Fd-3m", "property": "magnetic ground state among collinear orders", "method": {"name": "r²SCAN", "program": "dft", "known_error": "On insulators without a U in our tests, it told rightly whether a magnet has a net moment or is an antiferromagnet in 124 of 135, missed measured ordered moments by 0.4 μB on average, and gave an order to 9 of 22 that really have none. Its competing phases and elements may have used one too. Put on one zero, their energies agreed within 0.13 meV per atom in nine of ten, but about one magnetic run in fifty ended in another state."}, "notes": ["The moments are spins alone, and a site's is that within a sphere whose radius is about 0.4 of its atom's shortest bond."], "caution": "Some of these results are doubtful; see the notes after them.", "structure": {"origin_choice": 2, "cell": {"a": 10.517}, "sites": [["Mn", "8a", 0.125, 0.125, 0.125], ["Rh", "16d", 0.5, 0.5, 0.5], ["Se", "32e", 0.2632, 0.2632, 0.2632]], "relaxed_in": "r²SCAN", "starting_structure": "a calculated one from the Alexandria database"}, "values": {"magnetic_order": "antiferromagnetic", "kind_of_order_is_decided_in_this_method": true, "net_moment_μB_per_formula_unit": 0.0, "site_moments_μB": {"Mn": [4.13, -4.13], "Se": [0.04, -0.04]}, "list_of_orders": [{"order": "the ground state's order (spins opposed in all of the Mn–Mn pairs at 4.56 Å)", "energy_meV_per_magnetic_atom": -70}, {"order": "spins opposed in half of the Mn–Mn pairs at 4.56 Å", "energy_meV_per_magnetic_atom": -35}, {"order": "spins opposed in 1/4 of the Mn–Mn pairs at 4.56 Å", "energy_meV_per_magnetic_atom": -30}, {"order": "spins opposed in 3/4 of the Mn–Mn pairs at 4.56 Å", "energy_meV_per_magnetic_atom": -26}, {"order": "parallel spins", "energy_meV_per_magnetic_atom": 0}]}, "ground_state": {"method": "r²SCAN", "program": "dft", "energy_above_hull_meV_per_atom": 0}, "notes_on_the_results": {"notes": ["By their coarse meshes of k-points, the list's energies can be several meV off.", "Spins are opposed in all of the Mn–Mn pairs at 4.55 Å. The spins form alternating (100) layers, 2.6 Å apart.", "This is the lowest state found from five collinear starts. The list's distances and energies, per Mn, are from rougher runs with fewer k-points, on the structure relaxed from parallel spins. With the two compared states relaxed and with the full k-points, this state lies 74 meV per Mn below parallel spins.", "Without a U, the gap in r²SCAN of a compound with moments on an open d shell can be several times too narrow."]}}